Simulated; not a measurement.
{"formula": "V6NiSb", "space_group": "Pm-3", "property": "Mössbauer parameters", "of": {"nucleus": "121Sb"}, "method": {"name": "r²SCAN", "program": "dft", "known_error": "In our tests its isomer shifts missed 16 measured ones by 0.5 mm/s on average, and its quadrupole couplings missed 83 measured ones of various elements, three of them Sb's, by 10% in the median."}, "notes": ["The parameters are for atoms at rest. Velocities are for the γ ray of 37.13 keV.", "The hyperfine field rests on the calculated magnetic order, leaves out its orbital and dipolar parts, and isn't given as a value. At Sb in Pd₂MnSb it was 15% too large (Phys. Rev. C 13, OSTI 7362589).", "The isomer shift is against InSb, from the density at the nucleus by a straight line that is fitted to the measured shifts of 16 sites. In our tests that line put InSb itself at +0.47 mm/s, and not at zero. How well it ranks similar crystals hasn't been tested.", "The values leave out spin–orbit coupling.", "The remaining notes are on the crystal's structure and ground state.", "r²SCAN can give a metal moments that are too large, or that the real one lacks, and can choose the wrong order."], "structure": {"cell": {"a": 4.796}, "sites": [["V", "6f", 0.2359, 0, 0.5], ["Ni", "1a", 0, 0, 0], ["Sb", "1b", 0.5, 0.5, 0.5]], "relaxed_in": "r²SCAN", "starting_structure": "a calculated one from the Open Quantum Materials Database"}, "values": {"sites": {"Sb": {"isomer_shift_mm_per_s": 3.26, "quadrupole_coupling_mm_per_s": 0, "contact_hyperfine_field_T": null}}}, "ground_state": {"method": "r²SCAN", "program": "dft", "energy_above_hull_meV_per_atom": 99, "magnetic_order": "ferromagnetic"}, "notes_on_the_results": {"notes": ["At Sb the calculation gives a contact hyperfine field of −12.4 T, counted as positive along the crystal's net spin moment.", "By Löwdin's projections, Sb's valence shell holds 1.45 s and 3.81 p electrons. These counts move charge from anions to cations, so they compare only between sites with like neighbours, and to about 0.03 electron. In a few test crystals an s electron was worth about −19 mm/s of shift, and a p electron +1."]}, "run_times": {"this_property": ["r²SCAN single point with electric field gradients, 2 runs (8 atoms, spin-polarised): 26 s (3,456 k-points) and 44 s (13×13×13 k-mesh) on 16 vCPUs.", "r²SCAN single point (8 atoms, 864 k-points, spin-polarised): 59 s on 4 vCPUs (Intel Xeon).", "Together these used 23 vCPU-minutes."]}}